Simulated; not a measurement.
{"subject": "Diffusion of one Co adatom on Al(111) with Ir in a quarter of its top layer", "series": ["Adatoms on Al(111) with Ir in a quarter of its top layer, in which the adatom changes", "Co adatoms on Al(111), with a solute in a quarter of its top layer, in which the solute changes"], "substrate": "The cell has Al₆₀Ir₄ and one adatom, in 11.28 × 11.28 Å at 60°, and is 22.4 Å high. It was cut from the fcc crystal (a = 3.990 Å in r²SCAN+rVV10), with close-packed rows along x, and its lowest 32 atoms are held. The added element's arrangement is a chosen model, p(2×2), and wasn't compared with others, such as mixed, clustered or misfitted ones. The clean slab was relaxed in each semilocal method, also from one random shake, which found nothing lower by over 0.02 eV. No other reconstruction was tried, whatever the real face does.", "method": {"r²SCAN+rVV10": "Plane-wave PAW in the DFT code, with a cutoff of 570 eV (the middle of a smooth one), 3 × 3 k-points centred on Γ, Gaussian smearing of 0.15 eV extrapolated to zero, and a dipole correction. Spin is collinear, with a free moment. Each site and saddle is converged to 0.03 eV/Å on DFT's own forces, and each saddle's DFT curvature along its path is negative or nearly zero, unless a doubt says otherwise. Forces had an SCF tolerance of 1e-6 eV an atom, which is looser than the default. Each energy had the default, and the program's search for lower electronic states.", "PBEsol": "Converged in the same way at its own lattice constant (+0.6%), with a cutoff of 420 eV. r²SCAN+rVV10's points didn't give its barriers, so it had a search of its own, from those paths.", "RPBE": "Converged in the same way at its own lattice constant (+1.9%), with a cutoff of 420 eV. r²SCAN+rVV10's points didn't give its barriers, so it had a search of its own, from those paths.", "search": "The learned potential PET-OMat-S v1.0.0, corrected to this case's 92 r²SCAN+rVV10 points, proposed the structures. From 9 unlike places it found 2 sites and traced 1 path between sites, and 5 exchanges with one surface atom, of which DFT followed the lowest if it came within about 0.6 eV of the hops. Every energy here is DFT's, but which sites a saddle joins, and the stability of each point in other directions, rest on that corrected potential.", "left_out": "The energies have no zero-point or thermal part, and no spin–orbit coupling. The cell is neutral, and the surface has no defects but those named."}, "known_errors": ["No measurement on a strained, capped, alloyed or partly covered metal was compared. Against 87 measured barriers on flat faces, mostly of metals, r²SCAN+rVV10's median error is 26% (0.08 eV), more often too high than too low, which misses our mark of 20%. Between cases that share an adatom or a substrate and differ by over 0.1 eV, it has the right order in 169 of 186 pairs, with a mean error of 47% of the mean difference. The measurements have errors too, and those of different laboratories sometimes differ severalfold. On the 67 that all three have, the median errors are 25% in r²SCAN+rVV10, 26% in PBEsol and 19% in RPBE.", "Against 26 measured adsorption energies of metal atoms, nearly all on metals, r²SCAN+rVV10's median error is 26% (0.53 eV; always guessing the measured median gives 15%), and it binds too strongly in 21. That misses our mark of 10%.", "A harder search from other starts, begun on another potential, was made for 24 random cases of this sort. It changed none of 31 barriers by over 0.03 eV, and 2 more had a value in only one of the searches. Rearranged structures are only met by chance, and it met one over 0.1 eV below the usual search's lowest in 1 of those cases. In one its lowest site was 1.6 eV (20%) higher.", "In 15 random cases on flat metals, two more layers with a finer k-mesh and more vacuum changed barriers by a mean of 0.01 eV (2% of their mean size) and at most 0.03 eV, and adsorption energies by a mean of 0.04 eV (1% or less of their mean size) and at most 0.14 eV. In 1 case the larger cell gave no barrier. In one more the two cells' lowest sites were unlike structures, 2.8 eV apart.", "In 11 random cases on flat metals, a wider cell changed barriers by a mean of 0.01 eV (3% of their mean size) and at most 0.07 eV, and adsorption energies by a mean of 0.04 eV (1% of their mean size) and at most 0.11 eV. In one more the two cells' lowest sites were unlike structures, 1.1 eV apart."], "meanings": "An adsorption energy is from the clean slab and the free atom, and is negative where the atom binds. A barrier for hopping is the highest saddle on the lowest route that was found from the adatom's lowest site to a copy of it, less that site's energy. A structure counts as rearranged, and not as a site, if an atom of the slab has left its place, or if the adatom lies over 2 Å below where it would touch the slab from above (by covalent radii). In an exchange the adatom takes a surface atom's place, and that atom becomes the adatom. Its barrier also counts from the lowest site.", "doubts": ["Some of these results are doubtful; see the notes after them."], "energies_eV": {"barrier for exchange with a surface atom": {"r²SCAN+rVV10": 0.047}, "adsorption energy": {"r²SCAN+rVV10": -2.911}, "adsorption energy in the rearranged structure": {"r²SCAN+rVV10": -6.544}}, "not_found": ["PBEsol has no barrier for hopping in the easiest direction, as the starts that were followed sank or reacted on the learned potential. That is no proof that DFT has no site on the surface.", "RPBE has no barrier for hopping in the easiest direction, as the starts that were followed sank or reacted on the learned potential. That is no proof that DFT has no site on the surface.", "The barrier for hopping in the easiest direction isn't given in r²SCAN+rVV10, as r²SCAN+rVV10's lowest route runs below the site from which it starts, by 0.98 eV on the corrected potential, so the atom may be trapped on the way. That route's top lies 0.13 eV above the site.", "The energy after an exchange from the adatom's lowest site isn't given in r²SCAN+rVV10, as a structure that it uses has a whole endless row of the surface slid along, which only so small a cell allows."], "rates_per_second": {"about": "At 25, 100, 250 and 400 °C, for crossing one copy of that saddle from the site that its barrier counts from, by transition-state theory with no tunnelling or recrossing. The prefactors haven't been checked against measurements, and an error of 0.1 eV in a barrier changes a rate 49-fold at 25 °C and 5.6-fold at 400 °C.", "exchange with a surface atom": {"prefactor": "6.2e12, 7.8e12, 1.1e13, 1.4e13 (assumed to be kT/h, so these rates may be tenfold off or more)", "note": "The barrier is under 3 kT from 25 °C in r²SCAN+rVV10. The motion is then no longer by separate hops, and the rate is only a scale.", "r²SCAN+rVV10": "1.0e12, 1.8e12, 3.8e12, 6.2e12"}}, "routes_in_r²SCAN+rVV10": {"barrier for exchange with a surface atom": "On the corrected potential the Ir atom that is pushed out ends 6.0 Å from where the adatom was."}, "sites_and_saddles_in_r²SCAN+rVV10": {"lowest site": {"place": "an fcc hollow (above no atom of the second layer)", "nearest_neighbours_A": "3 Al at 2.42", "height_over_the_clean_slab's_outermost_atom_A": 1.73, "most_displaced_atom_of_the_slab": "Al, by 0.08 Å", "adatom's_Hirshfeld_moment_muB": 2.03, "cell's_moment_muB": 2.34, "change_in_the_work_function_eV": -0.24, "atoms_around_the_adatom_A": "Co 0.00 0.00 0.00; Al -1.49 -0.86 -1.70; Al 1.49 -0.86 -1.70; Al 0.00 1.72 -1.70; Ir -2.84 1.64 -2.01; Ir 2.84 1.64 -2.01; Ir 0.00 -3.28 -2.01"}, "saddle of the hop, whose barrier isn't given": {"energy_over_the_lowest_site_eV": 0.128, "place": "0.2 Å from an hcp hollow (above an atom of the second layer)", "nearest_neighbours_A": "1 Al at 2.33, 1 Al at 2.34, 1 Al at 2.38", "height_over_the_clean_slab's_outermost_atom_A": 1.78, "most_displaced_atom_of_the_slab": "Al, by 0.57 Å", "adatom's_Hirshfeld_moment_muB": 1.79, "cell's_moment_muB": 2.12, "change_in_the_work_function_eV": -0.18, "adatom's_rough_share_of_the_motion_along_the_path": 0.03, "atoms_around_the_adatom_A": "Co 0.00 0.00 0.00; Al 0.67 -1.47 -1.68; Al -1.57 0.71 -1.58; Al 1.23 1.30 -1.57; Ir -2.90 -1.49 -2.05; Al 0.17 0.13 -3.99"}, "saddle of the exchange": {"energy_over_the_lowest_site_eV": 0.047, "nearest_neighbours_A": "2 Al at 2.34, 1 Al at 2.59", "height_over_the_clean_slab's_outermost_atom_A": 1.6, "most_displaced_atom_of_the_slab": "Al, by 0.24 Å", "adatom's_Hirshfeld_moment_muB": 1.95, "cell's_moment_muB": 2.07, "change_in_the_work_function_eV": -0.22, "adatom's_rough_share_of_the_motion_along_the_path": 0.75, "atoms_around_the_adatom_A": "Co 0.00 0.00 0.00; Al 0.65 1.50 -1.68; Al -0.97 -1.31 -1.68; Al 1.89 -1.09 -1.39; Ir -2.16 1.24 -1.83; Al -0.82 0.47 -3.81; Ir 0.57 -3.63 -1.89; Ir 3.43 1.32 -1.89"}, "end of the exchange": {"energy_over_the_lowest_site_eV": -2.24, "nearest_neighbours_A": "1 Al at 2.27, 1 Al at 2.39, 1 Al at 2.41, 1 Al at 2.46, 1 Al at 2.50, 1 Al at 2.58, 1 Al at 2.66", "height_over_the_clean_slab's_outermost_atom_A": -0.41, "most_displaced_atom_of_the_slab": "Ir, by 4.56 Å, with its neighbours 1 Al at 2.34, 2 Al at 2.40, 1 Al at 2.49, 1 Al at 2.54, 1 Ir at 2.80 Å", "place": "in the place of the atom that it pushed out", "adatom's_Hirshfeld_moment_muB": 0.0, "change_in_the_work_function_eV": -0.06, "atoms_around_the_adatom_A": "Co 0.00 0.00 0.00; Al -0.01 1.23 -1.91; Al -2.16 -0.57 0.83; Al 1.26 1.98 0.52; Al 2.31 -0.56 0.64; Al 1.23 -1.29 -1.76; Al -1.45 -1.26 -1.71; Al -1.48 2.18 0.38; Al 2.85 1.07 -1.74; Al -2.87 1.14 -1.81; Al 1.61 -3.28 0.49; Al -0.05 -3.69 -1.86"}, "other site 1": {"energy_over_the_lowest_site_eV": 0.112, "place": "an hcp hollow (above an atom of the second layer)", "nearest_neighbours_A": "3 Al at 2.26", "height_over_the_clean_slab's_outermost_atom_A": 1.64, "most_displaced_atom_of_the_slab": "Al, by 0.43 Å", "adatom's_Hirshfeld_moment_muB": 0.99, "cell's_moment_muB": 0.48, "change_in_the_work_function_eV": -0.17, "atoms_around_the_adatom_A": "Co 0.00 0.00 0.00; Al 1.64 0.50 -1.47; Al -1.25 1.17 -1.47; Al -0.39 -1.67 -1.47; Al 0.00 0.00 -3.87; Ir 3.16 -1.60 -1.94; Ir -0.20 3.54 -1.94; Ir -2.97 -1.94 -1.94"}, "rearranged structure": {"energy_over_the_lowest_site_eV": -3.633, "nearest_neighbours_A": "1 Al at 2.26, 1 Al at 2.27, 1 Al at 2.39, 1 Al at 2.43, 1 Al at 2.47, 1 Al at 2.66, 1 Ir at 2.70", "height_over_the_clean_slab's_outermost_atom_A": -0.32, "most_displaced_atom_of_the_slab": "Al, by 2.11 Å, with its neighbours 1 Ir at 2.53, 1 Al at 2.60, 1 Al at 2.67, 1 Al at 2.77 Å", "adatom's_Hirshfeld_moment_muB": 0.0, "change_in_the_work_function_eV": -0.14, "atoms_around_the_adatom_A": "Co 0.00 0.00 0.00; Al 0.44 -0.82 -2.05; Al 2.16 0.19 0.67; Al 0.12 2.32 0.56; Al -1.83 -1.41 0.75; Al 0.86 -2.29 0.33; Al -0.98 1.61 -1.88; Ir -2.52 0.97 0.02; Al 1.72 1.70 -1.77; Al -2.56 -0.78 -1.85; Al 3.20 -0.65 -1.94; Al -1.05 -3.13 -1.91; Al 1.70 -3.20 -2.09"}}, "clean_surface": {"work_function_eV": {"r²SCAN+rVV10": 4.21, "PBEsol": 4.18, "RPBE": 4.04}, "top_layer's_d_band_centre_from_the_Fermi_level_eV": {"r²SCAN+rVV10": {"Ir": -2.19}}}, "free_atom": {"moment_muB": {"r²SCAN+rVV10": 3.0, "PBEsol": 3.0, "RPBE": 3.0}}, "notes_on_the_results": {"doubts": ["The search in r²SCAN+rVV10 ended with a site or path that DFT hadn't converged and that might change a barrier.", "r²SCAN+rVV10 converged on a lower minimum than the one given, which the search's last paths don't include, so it may have missed a lower site.", "The search met a structure in which the atom has gone beneath the surface, or displaced or reacted with its atoms, and which is 3.63 eV lower in r²SCAN+rVV10. So any barriers are those of a metastable adatom, and the barrier to that structure, which wasn't calculated, may be lower.", "At the rearranged structure an atom far from the adatom has moved by 1.7 Å, so its energy probably depends on the cell's size."]}, "run_times": ["r²SCAN+rVV10 relaxation of a bulk metal in the DFT code (1 atoms): 7 s on 8 vCPUs (AMD EPYC).", "r²SCAN+rVV10 relaxation of a clean slab (64 atoms): 178 s on 16 vCPUs (AMD EPYC).", "search for sites and paths on the learned potential PET-OMat-S v1.0.0 (65 atoms): 474 s on 8 vCPUs (AMD EPYC).", "r²SCAN+rVV10 single points that steer the search in the DFT code, 10 runs (65 atoms): 14 to 37 s each on one H100.", "search for sites and paths on the learned potential PET-OMat-S v1.0.0, corrected to the DFT points so far, 14 runs (65 atoms): 64 to 727 s each on 8 vCPUs (AMD EPYC, Intel Xeon).", "r²SCAN+rVV10 points that settle a minimum, and its search for lower states, in the DFT code, 8 runs (65 atoms): 31 to 88 s each on one H100.", "r²SCAN+rVV10 points that settle a saddle, and its search for lower states, in the DFT code, 7 runs (65 atoms): 44 to 122 s each on one H100.", "r²SCAN+rVV10 single point of a clean slab, with the search for lower states, in the DFT code (64 atoms): 479 s on 16 vCPUs (Intel Xeon).", "r²SCAN+rVV10 states of a free atom in the DFT code (1 atoms): 275 s on 8 vCPUs (AMD EPYC).", "PBEsol relaxation of a bulk metal in the DFT code (1 atoms): 5 s on 8 vCPUs (AMD EPYC).", "PBEsol relaxation of a clean slab, 2 runs (64 atoms): 12 to 97 s each on 16 vCPUs (AMD EPYC 9755).", "PBEsol single point of a clean slab, with the search for lower states, in the DFT code (64 atoms): 122 s on 16 vCPUs (AMD EPYC 9755).", "PBEsol states of a free atom in the DFT code (1 atoms): 26 s on 8 vCPUs (AMD EPYC).", "PBEsol points that settle a minimum, and its search for lower states, in the DFT code, 4 runs (65 atoms): 33 to 43 s each on one H100.", "PBEsol points that settle a saddle, and its search for lower states, in the DFT code, 5 runs (65 atoms): 30 to 50 s each on one H100.", "PBEsol single points that steer the search in the DFT code, 3 runs (65 atoms): 11 to 12 s each on one H100.", "RPBE relaxation of a bulk metal in the DFT code (1 atoms): 6 s on 8 vCPUs (AMD EPYC).", "RPBE relaxation of a clean slab, 2 runs (64 atoms): 13 to 107 s each on 16 vCPUs (AMD EPYC 9755).", "RPBE single point of a clean slab, with the search for lower states, in the DFT code (64 atoms): 130 s on 16 vCPUs (AMD EPYC 9755).", "RPBE states of a free atom in the DFT code (1 atoms): 30 s on 8 vCPUs (AMD EPYC).", "RPBE points that settle a minimum, and its search for lower states, in the DFT code, 3 runs (65 atoms): 25 to 46 s each on one H100.", "RPBE points that settle a saddle, and its search for lower states, in the DFT code, 3 runs (65 atoms): 39 to 49 s each on one H100.", "RPBE single points that steer the search in the DFT code, 3 runs (65 atoms): 11 to 12 s each on one H100."]}